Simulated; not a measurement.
{"formula": "TlSCN", "space_group": "Pbcm", "property": "large polarons", "method": {"name": "r²SCAN, by Fröhlich's model and Feynman's solution of it, from the band masses, the Born charges and the vibrations at Γ", "program": "dft", "known_error": "In our tests on six simple semiconductors and halides, the electrons' coupling lay within 20% of the value that follows from measurements in five (listed by Devreese, arXiv:cond-mat/0004497) and was half of it in CuCl (whose measured phonon we took from memory), and holes, edges of d or f bands and compounds of Pb, Bi or Po weren't tested."}, "notes": ["Spin–orbit coupling is left out. Where an edge is made of the levels of Tl, other than s levels, it can change that carrier's mass severalfold, and the other values change with the mass.", "Masses are in electron masses, at the polar phonons' energy from each band edge, and α is the Fröhlich coupling. The model leaves out short-range forces, which can trap a carrier whatever its α.", "Here k is in the reciprocal vectors of the cell that is given.", "The remaining notes are on the crystal's structure and ground state.", "The gap in r²SCAN is typically 20 to 30% too narrow, by our tests.", "With spin–orbit coupling a gap in r²SCAN is usually too narrow, so it needn't be nearer the real one than the gap without."], "values": {"electron_frohlich_coupling": 3.42, "electron_polaron_binding_meV": 63, "electron_polaron_mass_m_e": 0.98, "hole_frohlich_coupling": 4.33, "hole_polaron_binding_meV": 81, "hole_polaron_mass_m_e": 2.0, "mean_longitudinal_polar_phonon_meV": 18}, "structure": {"cell": {"a": 6.81, "b": 6.78, "c": 7.526}, "sites": [["Tl", "4c", 0.2083, 0.25, 0], ["C", "4d", 0.2382, 0.7193, 0.25], ["N", "4d", 0.118, 0.5937, 0.25], ["S", "4d", 0.4032, 0.8936, 0.25]], "relaxed_in": "r²SCAN", "starting_structure": "a calculated one from the Materials Cloud three-dimensional crystals database, as copied in the data set Massive Atomic Diversity"}, "ground_state": {"method": "r²SCAN", "program": "dft", "energy_above_hull_meV_per_atom": 165, "magnetic_order": "none"}, "notes_on_the_results": {"notes": ["ε∞ is 4.43 and ε₀ is 21.7, and 1/ε∞ − 1/ε₀, as a mean over directions, is 0.180. The longitudinal polar modes that screen most lie between 13 and 21 meV.", "Electrons, at a point near k = (0.5, 0.43, 0): the conductivity mass is 0.43, and α uses ⟨√m⟩² = 0.45. Summed over the polar modes, α is 3.42, and with a mean phonon of 18 meV the length √(ħ/2mω) is 21.9 Å. The polaron is bound by 63.5 meV, and its mass is 0.98.", "Holes, at Γ: the conductivity mass is 0.69, and α uses ⟨√m⟩² = 0.70. Summed over the polar modes, α is 4.33, and with a mean phonon of 18 meV the length √(ħ/2mω) is 17.6 Å. The polaron is bound by 81.0 meV, and its mass is 2.0."]}, "run_times": {"this_property": ["r²SCAN DFPT Γ-point phonons, permittivity and Born charges with their ground state (16 atoms, 48 k-points, further k-points of its own for the field's response): 35 s on 16 vCPUs (AMD EPYC).", "r²SCAN single point with band energies, 2 runs (16 atoms, 36 k-points): 7 s (bands at 99 k-points) and 7 s (bands at 56 k-points) on 16 vCPUs (AMD EPYC).", "r²SCAN single point with band energies (16 atoms, 36 k-points, bands at 1 k-point): 10 s on 4 vCPUs (Intel Xeon).", "Together these used 14 vCPU-minutes."]}}